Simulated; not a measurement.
{"formula": "CuHg2BS4", "space_group": "I-4", "property": "infrared spectrum", "method": {"name": "r²SCAN, from the harmonic vibrations at Γ and the Born charges", "program": "dft", "known_error": "In our tests of r²SCAN on 200 measured infrared and Raman lines of 41 crystals, half of the frequencies were within 1.6% and nine in ten within 7%, soft ones worst, but no intensity was compared with a measurement."}, "notes": ["By symmetry, the optical modes are 3A, seen in Raman spectra alone; and 6B + 6E, seen in both Raman and infrared spectra.", "Only a few kinds of bond are examined in naming a mode's motion, so it may also stretch others.", "The lines are at their harmonic, transverse frequencies. Stability away from Γ wasn't calculated. Intensities are areas, averaged over directions and for a mole of the formula as it's written. A relative one has the largest as 100, and is null where symmetry forbids the line. Brackets give the direction of the field that is absorbed. Only the main shares of the kinetic energy are given.", "The values leave out spin–orbit coupling.", "The remaining notes are on the crystal's structure and ground state.", "r²SCAN puts Cu's and Ag's filled d levels too high, so such a compound's gap is typically 0.6 to 1.1 eV too narrow, and can close."], "structure": {"cell": {"a": 5.493, "c": 10.195}, "sites": [["Cu", "2a", 0, 0, 0], ["Hg", "2b", 0, 0, 0.5], ["Hg", "2c", 0, 0.5, 0.25], ["B", "2d", 0, 0.5, 0.75], ["S", "8g", 0.1786, 0.2794, 0.8638]], "relaxed_in": "r²SCAN", "starting_structure": "a calculated one from the Alexandria database"}, "values": {"infrared_active_lines": 12, "strongest_line_cm-1": 573, "its_intensity_km_per_mol": 1361, "total_intensity_km_per_mol": 2929, "highest_polar_longitudinal_frequency_cm-1": 613, "lines": [{"frequency_cm-1": 35, "symmetry": "E (⊥ c)", "relative_intensity": 0, "raman_active": true, "kinetic_energy": "Hg 86%"}, {"frequency_cm-1": 52, "symmetry": "B (∥ c)", "relative_intensity": 5, "raman_active": true, "kinetic_energy": "Hg 41%, Cu 30%, S 25%"}, {"frequency_cm-1": 53, "symmetry": "B (∥ c)", "relative_intensity": 0, "raman_active": true, "kinetic_energy": "Hg 86%"}, {"frequency_cm-1": 94, "symmetry": "E (⊥ c)", "relative_intensity": 6, "raman_active": true, "kinetic_energy": "Cu 58%, Hg 29%"}, {"frequency_cm-1": 162, "symmetry": "B (∥ c)", "relative_intensity": 15, "raman_active": true, "kinetic_energy": "S 46%, Cu 46%", "motion": "stretches Cu–S"}, {"frequency_cm-1": 165, "symmetry": "E (⊥ c)", "relative_intensity": 55, "raman_active": true, "kinetic_energy": "S 63%, Cu 19%", "motion": "shifts BS₄ groups"}, {"frequency_cm-1": 250, "symmetry": "E (⊥ c)", "relative_intensity": 0, "raman_active": true, "kinetic_energy": "S 90%", "motion": "turns BS₄ groups"}, {"frequency_cm-1": 281, "symmetry": "A", "relative_intensity": null, "raman_active": true, "kinetic_energy": "S 100%", "motion": "turns BS₄ groups"}, {"frequency_cm-1": 287, "symmetry": "A", "relative_intensity": null, "raman_active": true, "kinetic_energy": "S 100%", "motion": "bends BS₄ groups"}, {"frequency_cm-1": 314, "symmetry": "B (∥ c)", "relative_intensity": 0, "raman_active": true, "kinetic_energy": "S 95%", "motion": "bends BS₄ groups"}, {"frequency_cm-1": 329, "symmetry": "E (⊥ c)", "relative_intensity": 2, "raman_active": true, "kinetic_energy": "S 94%", "motion": "bends BS₄ groups"}, {"frequency_cm-1": 333, "symmetry": "B (∥ c)", "relative_intensity": 1, "raman_active": true, "kinetic_energy": "S 95%", "motion": "bends BS₄ groups"}, {"frequency_cm-1": 393, "symmetry": "A", "relative_intensity": null, "raman_active": true, "kinetic_energy": "S 100%", "motion": "stretches B–S symmetrically"}, {"frequency_cm-1": 573, "symmetry": "E (⊥ c)", "relative_intensity": 100, "raman_active": true, "kinetic_energy": "B 87%", "motion": "stretches B–S antisymmetrically"}, {"frequency_cm-1": 600, "symmetry": "B (∥ c)", "relative_intensity": 29, "raman_active": true, "kinetic_energy": "B 87%", "motion": "stretches B–S antisymmetrically"}]}, "ground_state": {"method": "r²SCAN", "program": "dft", "energy_above_hull_meV_per_atom": 34, "magnetic_order": "none"}, "notes_on_the_results": {"notes": ["The Born charges, as means over directions and each element's atoms, are 0.86 for Cu, 2.73 for Hg, 1.81 for B and −2.04 for S. A line's dipole needn't follow from the mean Born charges, since their principal values run from 1.95 to 3.19 for Hg and from −2.98 to −1.24 for S."]}, "run_times": {"this_property": ["r²SCAN DFPT Γ-point phonons, permittivity and Born charges with their ground state (8 atoms, 245 k-points, further k-points of its own for the field's response): 68 s on 16 vCPUs (AMD EPYC)."]}}